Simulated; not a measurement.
{"formula": "La5Mo2O12", "space_group": "P1", "property": "refractive index and optical absorption", "method": {"name": "r²SCAN+U by independent particles, moved to HSE06's gap, without excitons, local fields, phonons or spin–orbit coupling", "program": "dft", "known_error": "We have no test on magnets, and in our tests on 54 other crystals with direct gaps over 1.2 eV, it missed the refractive index measured below the gap by 3% on average."}, "notes": ["Those differ slightly, which adds to the error of any difference between the runs, and can by itself fail a check.", "In a magnet one shift for all transitions is crude, and those within an ion's own shell, which colour many such crystals, are missing. r²SCAN+U misplaces the f levels of La, so the transitions from or to them are unreliable.", "The onsets share the error of HSE06's gap. In our one test on a magnet of a 4d or 5d metal HSE06's gap was about 2 eV wider than the measured one, and in 44 magnetic insulators of 3d metals it missed by 0.7 eV on average.", "The remaining notes are on the crystal's structure and ground state.", "The gap in r²SCAN+U may be too narrow, but a U on Mo or W can also open a gap in a crystal that is really a metal.", "r²SCAN+U can choose the wrong magnetic order, or give one to a crystal that really has none.", "With a U, an order of the d orbitals can distort a crystal far more than it really does."], "caution": "Some of these results are doubtful; see the notes after them.", "structure": {"cell": {"a": 6.127, "b": 7.141, "c": 7.823, "alpha": 105.71, "beta": 90.06, "gamma": 115.33}, "sites": [["La", "1a", 0, 0, 0], ["La", "1a", 0.0043, 0.9998, 0.5273], ["La", "1a", 0.3819, 0.7656, 0.7167], ["La", "1a", 0.388, 0.7633, 0.1893], ["La", "1a", 0.6922, 0.3826, 0.8552], ["Mo", "1a", 0.4666, 0.3814, 0.359], ["Mo", "1a", 0.9382, 0.3821, 0.3531], ["O", "1a", 0.1005, 0.6964, 0.9384], ["O", "1a", 0.1214, 0.7045, 0.4385], ["O", "1a", 0.2001, 0.3802, 0.525], ["O", "1a", 0.2096, 0.3842, 0.1835], ["O", "1a", 0.2857, 0.0764, 0.2803], ["O", "1a", 0.2895, 0.0734, 0.7811], ["O", "1a", 0.5914, 0.6868, 0.4321], ["O", "1a", 0.5987, 0.6924, 0.9354], ["O", "1a", 0.6912, 0.3846, 0.541], ["O", "1a", 0.6982, 0.3781, 0.1764], ["O", "1a", 0.7858, 0.0676, 0.7757], ["O", "1a", 0.7995, 0.0592, 0.2827]], "relaxed_in": "r²SCAN+U (U = 2.7 eV on Mo)", "starting_structure": "a calculated one from the Alexandria database"}, "values": {"refractive_index_at_long_wavelengths": 2.16, "electronic_permittivity": 4.66, "refractive_index_at_589_nm": 2.25, "refractive_index_at_589_nm_by_polarisation": {"at 11° from c": 2.13, "at 23° from b": 2.27, "at 16° from a": 2.34}, "birefringence_at_long_wavelengths": 0.152, "birefringence_at_589_nm": 0.207, "abbe_number": null, "onset_of_direct_absorption_at_1_per_μm_eV": 1.82, "onset_above_band_gap_eV": 0.12, "onset_of_direct_absorption_at_10_per_μm_eV": 3.51, "direct_absorption_at_589_nm_per_μm": 1.4, "efficiency_of_an_ideal_solar_cell_0.5_μm_thick_by_direct_absorption_percent": 12.3}, "ground_state": {"method": "r²SCAN+U", "program": "dft", "energy_above_hull_meV_per_atom": 0, "magnetic_order": "antiferromagnetic"}, "notes_on_the_results": {"notes": ["Every transition is moved up by 0.30 eV, which makes the least direct gap 1.82 eV, as in HSE06. The band gap in HSE06 is 1.70 eV, and without phonons nothing is absorbed between the two.", "The transition across r²SCAN+U's least direct gap is weak: its Kane energy 2|p|²/m is 0.02 eV, as a mean over polarisations. No transition at that point up to 3.0 eV higher has a mean Kane energy of 1 eV.", "Some polarisation reaches 1 per μm at 1.82 eV, but from 2.61 to 3.34 eV none does, and only at 3.51 eV do they all. The first polarisation lies along a and the last at 14° from c, 88° apart. In between, the strongest absorption falls back to 0.04 per μm, at 2.30 eV.", "Up to 9 eV, the mean ε₂, smoothed, has a peak of 5.0 at 6.9 eV.", "Light of 589 nm lies above the direct gap, so the index there is the real part of a complex one, which we haven't tested and which can change fast with the wavelength. The mean index rises by 0.1208 from 656 to 486 nm, for an Abbe number of 10.3, which doesn't count, since the crystal absorbs at or near those wavelengths.", "Sunlight (AM1.5G) offers 22.5 mA/cm² above the band gap of 1.70 eV, of which a film 500 nm thick on a mirror, with no reflection at its front, absorbs 9.7 by direct transitions. With only the radiative loss of a perfect absorber with that gap, a film's efficiency would be 12.3%.", "A weaker band lies below the main absorption, and the onset at 1 per μm may be either's.", "HSE06 can hold up moments and open a false gap in a compound of a 4d or 5d metal that is really a metal, as many ruthenates and molybdates are.", "The remaining notes are on the crystal's structure and ground state.", "The crystal's structure is within 0.1 Å of space group C2.", "The crystal's relaxation began in space group C2/m with 19 atoms in the primitive cell, and didn't keep that symmetry.", "A U works against bonds between atoms of Mo or W, and favours moments in their place: in our tests with r²SCAN, it removed the pairs of MoO₂'s measured structure, and took the real La₂Mo₂O₇ from 9 to 67 meV per atom above the hull. Here such atoms have moments and lie near enough to bond, so those moments, the structure and any gap may be false, and the crystal may seem more stable than it is."]}, "run_times": {"this_property": ["HSE06 single point with band energies (38 atoms, 18 k-points, bands at 3 k-points, spin-polarised): 2.3 min on 32 vCPUs (AMD EPYC).", "PBEsol+U single point, 2 runs (38 atoms, 4 k-points, spin-polarised): 17 s each on 4 vCPUs (AMD EPYC).", "PBEsol+U search for the lowest filling of the orbitals (38 atoms, 4 k-points, spin-polarised, light settings): 2.9 min on 4 vCPUs (AMD EPYC).", "HSE06 single point with band energies (38 atoms, 18 k-points, bands at 3 k-points, spin-polarised): 15 min on 32 vCPUs (AMD EPYC).", "r²SCAN+U single point with independent-particle optics, 2 runs (38 atoms, 72 k-points, spin-polarised): 4.8 min (1 k-point for the optics, 196 empty bands) and 2.4 h (262 empty bands) on 16 vCPUs (AMD EPYC).", "Together these used 48 vCPU-hours."]}}